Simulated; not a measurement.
{"formula": "Rb2TlCdF6", "space_group": "I4/m", "property": "magnetic ground state among collinear orders", "method": {"name": "r²SCAN", "program": "dft", "known_error": "On oxides and halides that come out as metals without a U in our tests, it told rightly whether a magnet has a net moment or is an antiferromagnet in 25 of 44, and gave moments to 32 of 38 that have no magnetic order. Its competing phases and elements may have used any of our builds. Put on one zero, their energies agreed within 0.13 meV per atom in nine of ten, but about one magnetic run in fifty ended in another state."}, "notes": ["The values leave out spin–orbit coupling."], "caution": "Some of these results are doubtful; see the notes after them.", "structure": {"cell": {"a": 6.334, "c": 9.168}, "sites": [["Rb", "4d", 0, 0.5, 0.25], ["Tl", "2a", 0, 0, 0], ["Cd", "2b", 0, 0, 0.5], ["F", "4e", 0, 0, 0.258], ["F", "8h", 0.2076, 0.3093, 0]], "relaxed_in": "r²SCAN", "starting_structure": "a calculated one from the Open Quantum Materials Database"}, "values": {"magnetic_order": "none", "kind_of_order_is_decided_in_this_method": true, "net_moment_μB_per_formula_unit": 0.0}, "ground_state": {"method": "r²SCAN", "program": "dft", "energy_above_hull_meV_per_atom": 79}, "notes_on_the_results": {"notes": ["The crystal's relaxation began in space group P-1 with 10 atoms in the primitive cell, and ended within 0.03 Å of the higher symmetry of space group I4/m.", "No lower state came from starting with parallel or opposed spins.", "In our runs, under 1% of the halogen-rich crystals that began from a measured structure were metals without moments. So the real crystal may distort, split its valences or take moments, and have a gap, though HSE06 seldom opened one in such a metal's own structure."]}}